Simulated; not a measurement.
{"formula": "MgTi5Pd6", "space_group": "Immm", "property": "Bader charges", "method": {"name": "r²SCAN, with Bader's analysis of the density", "program": "our DFT code", "known_error": "In our tests on over 100 crystals, our DFT code's and VASP's mean charges of an element differed by 0.01 e in the median, and by about 0.3 e at most, in perchlorates, where our DFT code's match a calculation with all the electrons."}, "notes": ["Sites are numbered by element in the order of the structure's list, and are given only where an element's atoms differ by 0.05 e or more.", "A Bader charge is not an oxidation state: in a salt it's usually smaller, and in an alloy it also counts how the atoms share the space.", "Our own script averages the atoms' charges, and gives any maximum of the density on a bond between two like atoms of a non-metal or metalloid to those atoms.", "Electrons between the atoms, as in an electride, count as an atom's unless the density has a maximum there.", "The remaining notes are on the crystal's structure and ground state.", "r²SCAN can give a metal moments that are too large, or that the real one lacks, and can choose the wrong order."], "structure": {"cell": {"a": 4.115, "b": 7.384, "c": 12.249}, "sites": [["Mg", "2a", 0, 0, 0], ["Ti", "2d", 0.5, 0, 0.5], ["Ti", "4i", 0, 0, 0.3435], ["Ti", "4j", 0.5, 0, 0.1805], ["Pd", "4h", 0, 0.2664, 0.5], ["Pd", "8l", 0, 0.2414, 0.168]], "relaxed_in": "r²SCAN", "starting_structure": "a calculated one from the Alexandria database"}, "values": {"mean_charges_e": {"Mg": 1.58, "Ti": 1.29, "Pd": -1.34}, "charges_of_unlike_sites_e": {"Ti1": 1.23, "Ti2": 1.25, "Ti3": 1.36, "Pd1": -1.37, "Pd2": -1.32}, "mean_basin_volumes_Å3": {"Mg": 5.3, "Ti": 10.8, "Pd": 21.1}}, "ground_state": {"method": "r²SCAN", "program": "our DFT code", "energy_above_hull_meV_per_atom": 30, "magnetic_order": "antiferromagnetic"}, "run_times": {"this_property": ["Our DFT code, r²SCAN single point with Bader charges (24 atoms, 240 k-points, spin-polarised): 1.8 min on 16 vCPUs (AMD EPYC)."]}}